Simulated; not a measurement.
{"film": "amorphous In–Zn oxide (In:Zn = 1:5)", "defect": "one added H", "method": "Plane-wave PAW DFT in VASP 6.6.1, with the potentials In_d, Ga_d_GW, Zn, O and H, at 450 eV, in a periodic amorphous cell of about 72 metal atoms, made self-consistent at the one k-point (¼, ¼, ¼). Each run begins with a rough one in PBEsol, which in a charged cell gives a BRMIX warning, as it starts from neutral atoms. Every run is a single point at a structure that r²SCAN relaxed in our DFT code, in a cell that a learned potential had quenched. A defect's structure is a minimum from a search about one site. It needn't be the lowest there, nor its charge the stable one. The cell has one defect for about 100 O, and a uniform background cancels any charge. Its O are matched to the perfect film's by the least movement, which also names any vacant site, and a distance from the defect is from the nearest of that site and its H. r²SCAN and LAK are meta-GGAs, and HSE06 is a screened hybrid. A quadrupole coupling, as NMR sees it, is C_Q = eQV_zz/h, where V_zz is the largest principal value in size of the electric field gradient at the nucleus, with the atoms at rest and no spin. η is that tensor's asymmetry, from 0 to 1, and near 1 the sign of C_Q means little. Q is 2.85783 for ²H, −25.58 for ¹⁷O, 772 for ¹¹⁵In, 107 for ⁷¹Ga and 122 for ⁶⁷Zn, in mb (Pyykkö, Mol. Phys. 116, 1328, 2018), the last good to 8%. The cores are frozen, so their polarisation is left out. The atoms described are any H, any hydroxyl's O, the nearest metal to any H on metal and, where electrons are trapped, the nearby metal or pair of metals whose spheres gain most s electrons in r²SCAN. Beside an H, those must also match the metals that hold the electrons in our DFT code. If that leaves no O or no metal, the most changed one is added, which is that within 4 Å whose 1s level the defect moves most, up or down. In, Ga and Zn count as bonded to O within 2.65, 2.35 and 2.5 Å, and to H within 2.45, 2.2 and 2.25, and H to O within 1.3.", "film's_making": "The film is modelled by 6 cubic, periodic and stoichiometric cells of 150 atoms, with no surface and no hydrogen of their own. A learned potential cooled each from a melt, at 30 K/ps from 1,900 to 700 K, at no pressure. Most compositions were cooled more slowly, but those like this one then tend to crystallise. 2 more of this film's cells were dropped for beginning to crystallise. r²SCAN relaxed the cells to zero pressure, though a cube keeps a shear stress of about 1 GPa, and aged them: it put a vacancy (neutral, and +2) or a proton at each O, or a hydride beside each metal atom, relaxed, undid that and relaxed again, and kept any form that was over 0.04 eV lower with no O–O or metal–metal bond. A wider search can still find lower ones. A sputtered or ALD film isn't made so, and its structure may differ.", "known_errors": "Against PySCF's r²SCAN with all electrons in 11 small molecules, the gradients at In, Ga and Zn were on average 10 to 12% too small with the usual potentials, and 2 to 4% with semicore ones, which free the next s and p shells. With either they were about 4% too small at O, and 3% too large at H. In four cells of amorphous InGaZnO₄, semicore potentials raised In's by 10%, Ga's by 9% and Zn's by 4%. No value here is corrected for that. In five defects' cells with the usual potentials, a cutoff of 600 eV or four k-points moved an element's in r²SCAN by under 1% on average. No larger cell was tried, and no second code has repeated a film.", "lab_check": "Against seven measured couplings of Zn, Ga and O in crystalline oxides and hydroxides, r²SCAN's median miss was 20%, which misses our bar of 15%, LAK's 20% and HSE06's 18%. r²SCAN's were 20 to 26% too small at three Ga, 43% at the one Zn, and up to 17% too large at three O. With semicore potentials, which we tried afterwards, its median miss was 18%. We found none at In or H, or in a film.", "series": "Quadrupole couplings: added H atoms in amorphous In–Zn oxide (In:Zn = 1:5)", "cell": {"name": "cell 4, site 79", "atoms_with_no_defect": "In12 Zn60 O78", "side_Å": 12.29, "film's_density_g/cm³": 5.92}, "charge": "−1", "hydrogen_is": "H on metal", "atoms_within_4_Å_of_the_defect_or_described_below,_by_their_numbers_in_this_cell,_xyz_in_Å": "H 150: 0.00 0.00 0.00; Zn 58: 1.56 -0.06 -0.47; In 4: -1.33 1.12 0.71; Zn 60: -0.63 -1.92 -0.85; O 127: 1.44 -1.99 -0.73; O 109: -0.76 -2.19 1.23; O 91: -0.82 -0.80 -2.43; O 78: 0.45 2.38 1.23; O 130: -1.11 2.28 -1.10; O 79: -2.90 -0.35 -0.16; O 72: -1.27 0.51 2.79; O 148: 2.98 0.06 0.89; Zn 26: 1.17 -2.71 1.09; O 107: 2.34 1.28 -1.68; In 0: -0.39 1.36 -2.82; Zn 66: 2.23 1.62 1.75; Zn 43: -0.74 -1.40 2.99; Zn 51: 0.14 3.65 -0.22; Zn 16: -3.33 -1.82 1.10; Zn 38: 0.61 -1.41 -3.69", "about_this_form": ["This form came from a search for H on metal, which usually isn't the lowest at this charge: in r²SCAN a hydroxyl beside a metal–metal bond is often lower.", "The film doesn't go back once this defect is undone, so its changes include a lasting rearrangement."], "nuclei": [{"nucleus": "²H of atom 150", "is": "an H on metal", "neighbours_(and_how_many_O_each_metal_has)": "Zn at 1.63 Å (3 O), In at 1.88 Å (5 O), Zn at 2.19 Å (4 O); nearest O at 2.56 and 2.62 Å", "C_Q_MHz": {"r²SCAN": 0.077, "LAK": 0.079, "HSE06": 0.079}, "η": {"r²SCAN": 0.3, "LAK": 0.3, "HSE06": 0.3}}, {"nucleus": "¹⁷O of atom 148", "is": "the most changed O within 4 Å", "neighbours_(and_how_many_O_each_metal_has)": "Zn at 1.90 Å (4 O), Zn at 1.93 Å (4 O), Zn at 1.97 Å (3 O), In at 2.22 Å (6 O)", "from_the_defect_Å": 3.11, "in_the_perfect_film": "Zn at 1.88 Å (4 O), Zn at 1.94 Å (4 O), Zn at 2.02 Å (4 O), In at 2.15 Å (6 O)", "moved_from_there_Å": 0.07, "in_the_perfect_film_in_r²SCAN": {"C_Q_MHz": -1.96, "η": 0.99}, "C_Q_MHz": {"r²SCAN": -2.09, "LAK": -1.99, "HSE06": -2.13}, "η": {"r²SCAN": 0.7, "LAK": 0.76, "HSE06": 0.72}}, {"nucleus": "⁶⁷Zn of atom 58", "is": "the nearest metal to an H on metal", "neighbours": "O at 1.96, 1.97 and 1.97 Å; H at 1.63 Å; nearest metal Zn at 2.86 Å", "from_the_defect_Å": 1.63, "in_the_perfect_film": "O at 1.91, 1.97, 2.00 and 2.02 Å; nearest metal Zn at 2.74 Å", "moved_from_there_Å": 0.11, "in_the_perfect_film_in_r²SCAN": {"C_Q_MHz": -20.4, "η": 0.32}, "C_Q_MHz": {"r²SCAN": 15.4, "LAK": 15.7, "HSE06": 15.8}, "η": {"r²SCAN": 0.82, "LAK": 0.82, "HSE06": 0.84}}], "other_atoms_within_4_Å": {"columns": "the atom (and its neighbours), its distance from the defect in Å, C_Q in MHz in the perfect film in r²SCAN, the same here in r²SCAN, LAK and HSE06, and η here in r²SCAN", "rows": ["In 4 (5 O and 1 H, was 5 O) 1.88 158 153 153 159 0.64", "Zn 60 (4 O and 1 H, was 5 O) 2.19 15.2 -20.0 -20.3 -20.6 0.60", "O 127 (InZn3) 2.56 2.41 1.75 1.63 1.87 0.47", "O 109 (Zn4) 2.62 -2.15 -2.42 -2.34 -2.43 0.94", "O 91 (InZn3) 2.69 -2.29 -2.27 -2.18 -2.36 0.39", "O 78 (InZn3) 2.72 3.87 1.67 1.56 1.78 0.89", "O 130 (In3Zn) 2.77 2.66 -2.42 -2.28 -2.58 0.81", "O 79 (InZn3) 2.93 -3.51 3.11 2.95 3.24 0.47", "O 72 (In2Zn2) 3.11 2.73 2.25 2.15 2.32 0.40", "Zn 26 (4 O) 3.15 -10.0 -11.6 -11.9 -12.2 0.51", "O 107 (In2Zn2) 3.15 -2.70 -3.29 -3.14 -3.39 0.16", "In 0 (5 O) 3.15 -153 -170 -168 -180 0.34", "Zn 66 (4 O) 3.26 -22.8 -19.8 -20.1 -20.7 0.46", "Zn 43 (4 O) 3.38 25.8 26.3 26.9 26.8 0.46", "Zn 51 (4 O) 3.66 31.4 25.0 25.4 25.5 0.48", "Zn 16 (4 O) 3.95 20.4 22.6 23.2 23.2 0.97", "Zn 38 (4 O) 3.99 20.6 23.2 23.6 23.8 0.58"]}, "run_times": ["r²SCAN ground state, with core levels and field gradients, in VASP, 2 runs (150 to 151 atoms): 422 to 481 s each on 16 vCPUs (AMD EPYC, Intel Xeon).", "LAK ground state, with core levels and field gradients, in VASP (151 atoms): 854 s on 16 vCPUs (AMD EPYC).", "HSE06 ground state, with core levels and field gradients, in VASP (151 atoms): 2,650 s on 16 vCPUs (AMD EPYC)."]}